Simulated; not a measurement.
{"formula": "CuPO3", "space_group": "R-3", "property": "refractive index and optical absorption", "method": {"name": "r²SCAN by independent particles, moved to HSE06's gap, without excitons, local fields, phonons or spin–orbit coupling", "program": "dft", "known_error": "In our tests on 54 crystals with direct gaps over 1.2 eV, it missed the refractive index measured below the gap by 3% on average, while Abbe numbers were about a quarter too high, and absorption near the edge was often only half the measured."}, "notes": ["The onsets share the error of HSE06's gap. In our tests on 80 compounds of Cu or Ag, HSE06 missed the measured gap by 0.35 eV on average, and was usually too narrow.", "The remaining notes are on the crystal's structure and ground state.", "r²SCAN binds monovalent Cu in oxides too weakly against divalent Cu and the metal, by about 0.1 eV for each Cu atom in our test against measurement. So it makes Cu₂O unstable against CuO and Cu, though the real one is stable.", "r²SCAN puts Cu's and Ag's filled d levels too high, so such a compound's gap is typically 0.8 to 1.5 eV too narrow, and can close."], "caution": "The crystal's structure or ground state is in some doubt; see the notes after the results.", "values": {"refractive_index_at_long_wavelengths": 1.65, "electronic_permittivity": 2.72, "refractive_index_at_589_nm": 1.68, "refractive_index_at_589_nm_by_polarisation": {"across c": 1.67, "along c": 1.71}, "birefringence_at_long_wavelengths": 0.041, "birefringence_at_589_nm": 0.044, "abbe_number": 27, "onset_of_direct_absorption_at_1_per_μm_eV": 3.91, "onset_above_band_gap_eV": 0.32, "onset_of_direct_absorption_at_10_per_μm_eV": 4.39, "direct_absorption_at_589_nm_per_μm": 0, "efficiency_of_an_ideal_solar_cell_0.5_μm_thick_by_direct_absorption_percent": 0.2}, "structure": {"cell": {"a": 16.669, "c": 5.745}, "sites": [["Cu", "18f", -0.0236, 0.3872, -0.0188], ["P", "18f", 0.0514, 0.2005, -0.0112], ["O", "18f", 0.0406, 0.2406, 0.7676], ["O", "18f", 0.0423, 0.8881, 0.9282], ["O", "18f", 0.0919, 0.2614, 0.1968]], "relaxed_in": "r²SCAN", "starting_structure": "a calculated one from the Materials Project"}, "ground_state": {"method": "r²SCAN", "program": "dft", "energy_above_hull_meV_per_atom": 73, "magnetic_order": "none"}, "notes_on_the_results": {"notes": ["Every transition is moved up by 1.39 eV, which makes the least direct gap 3.74 eV, as in HSE06. The band gap in HSE06 is 3.59 eV, and without phonons nothing is absorbed between the two.", "The transition across r²SCAN's least direct gap, at Γ, is forbidden or nearly so: its Kane energy 2|p|²/m is under 0.01 eV. The first transition at that point whose mean Kane energy is 1 eV or more lies 2.08 eV higher.", "Some polarisation reaches 1 per μm at 3.87 eV, and at 4.41 eV all of them do, a spread of 0.54 eV. By axis, it is first reached at 3.87 eV across c and 4.41 eV along c.", "Up to 11 eV, the mean ε₂, smoothed by 0.1 eV, has peaks of 0.95 at 4.5 eV, 1.4 at 5.7 eV, 1.6 at 8.6 eV and 1.6 at 9.5 eV.", "The remaining notes are on the crystal's structure and ground state.", "The crystal's relaxation moved far from the starting structure."]}, "run_times": {"this_property": ["HSE06 single point with band energies (30 atoms, 28 k-points, bands at 2 k-points): 40 s on 16 vCPUs (AMD EPYC).", "r²SCAN single point with independent-particle optics (30 atoms, 54 k-points, 222 bands, k·p interpolation between the k-points): 32 s on 16 vCPUs (AMD EPYC).", "r²SCAN single point with independent-particle optics (30 atoms, 54 k-points, 1 k-point for the optics, 44 empty bands): 16 s on 16 vCPUs (AMD EPYC).", "Together these used 23 vCPU-minutes."]}}